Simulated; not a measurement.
{"formula": "ZnGaAlTe4", "space_group": "I-4", "property": "lattice thermal conductivity", "of": {"temperature_K": 600}, "method": {"name": "the phonons' Boltzmann equation with three-phonon, four-phonon and isotope scattering, and wave-like tunnelling between branches, on forces from r²SCAN+rVV10", "program": "The DFT code, phono3py 4.13 and FourPhonon 1.3, with our own scripts for the force constants", "known_error": "In our test of r²SCAN near 300 K on 44 crystals that are bonded in three dimensions, it lay typically 13% above single crystals' measured values and 50% above polycrystals', and one in ten was off by a factor of 2."}, "notes": ["Ga and Al are ordered here on sites with like surroundings, over which a real sample may mix them at random. The conductivity is the ordered model's. Scattering by disorder is left out, so the disordered alloy's may be several times lower, above all where it mixes unlike masses.", "The conductivity is a mean over directions, for the perfect lattice as it is at 0 K, whether or not that survives to this temperature.", "The force constants were fitted to the forces in 206 randomly displaced supercells, with Born charges found by perturbation theory with r²SCAN.", "The strongest bonds set the cubic forces' share, which says little of a loosely held atom.", "The carriers' medians are weighted by the heat that each mode carries, and that of the free path needn't be the product of the other two. These medians follow whichever modes still carry the heat, so more scattering can raise them.", "Branches are counted from the lowest at each wavevector.", "The phonons' mesh has 1,694 wavevectors, and a listed mode's share of the heat is that of all its equivalent wavevectors together. The modes nearest Γ also stand for the longer waves that the mesh misses, so their shares, and those of the lowest frequencies, depend on the mesh.", "Tunnelling between branches is in the conductivity, and is left out of the shares of the heat and of the medians.", "Wavevectors q are in the reciprocal axes of the conventional cell.", "The values leave out spin–orbit coupling.", "The remaining notes are on the crystal's structure and ground state.", "The gap in r²SCAN+rVV10 is typically 20 to 30% too narrow, by our tests.", "With spin–orbit coupling a gap in r²SCAN+rVV10 is usually too narrow, so it needn't be nearer the real one than the gap without."], "caution": "Some of these results are doubtful; see the notes after them.", "values": {"conductivity_W_per_m_K": 2.9, "conductivity_by_axis_W_per_m_K": {"a": 2.9, "b": 2.9, "c": 3.1}, "isotopically_pure_conductivity_W_per_m_K": 3.0, "conductivity_in_100_nm_grains_W_per_m_K": 1.9, "conductivity_by_axis_within_one_100_nm_grain_W_per_m_K": {"a": 1.9, "b": 1.9, "c": 2.0}, "frequency_below_which_heat_is_carried_in_100_nm_grains_cm-1": {"50%": 40, "90%": 74}, "percent_of_heat_by_the_lowest_three_branches_in_100_nm_grains": 77, "lattice_thermal_diffusivity_mm2_per_s": 2.2, "isochoric_heat_capacity_MJ_per_m3_K": 1.35, "heat_carriers": {"median_free_path_nm": 48, "median_speed_km_per_s": 1.9, "median_lifetime_ps": 24, "percent_of_heat_capacity_that_carries_half_the_heat": 1.3}, "frequency_below_which_heat_is_carried_cm-1": {"50%": 34, "90%": 68}, "percent_of_heat_by_frequency_cm-1": {"0 to 20": 20, "20 to 30": 20, "30 to 40": 24, "40 to 50": 17, "50 to 60": 6, "60 to 70": 5, "70 to 80": 4, "over 80": 4}, "percent_of_heat_by_branch": {"1": 33, "2": 29, "3": 23, "4": 2, "5": 2, "6": 3, "7 to 21": 8}, "modes_that_carry_the_most_heat": [{"branch": 3, "at": "q = (1/11, 0, 1/7)", "equivalent_wavevectors": 8, "frequency_cm-1": 24, "speed_km_per_s": 3.5, "lifetime_ps": 44, "percent_of_heat": 2.9}, {"branch": 3, "at": "q = (1/11, 0, 0)", "equivalent_wavevectors": 4, "frequency_cm-1": 17, "speed_km_per_s": 3.2, "lifetime_ps": 84, "percent_of_heat": 2.8}, {"branch": 1, "at": "q = (1/11, 0, 1/7)", "equivalent_wavevectors": 8, "frequency_cm-1": 10, "speed_km_per_s": 1.7, "lifetime_ps": 140, "percent_of_heat": 2.2}, {"branch": 2, "at": "q = (1/11, 0, 0)", "equivalent_wavevectors": 4, "frequency_cm-1": 12, "speed_km_per_s": 2.3, "lifetime_ps": 100, "percent_of_heat": 1.8}, {"branch": 1, "at": "q = (1/11, 0, 0)", "equivalent_wavevectors": 4, "frequency_cm-1": 12, "speed_km_per_s": 2.4, "lifetime_ps": 94, "percent_of_heat": 1.7}, {"branch": 3, "at": "q = (0, 0, 1/7)", "equivalent_wavevectors": 2, "frequency_cm-1": 13, "speed_km_per_s": 3.2, "lifetime_ps": 140, "percent_of_heat": 1.7}, {"branch": 3, "at": "q = (1/11, 1/11, 1/7)", "equivalent_wavevectors": 8, "frequency_cm-1": 32, "speed_km_per_s": 3.6, "lifetime_ps": 26, "percent_of_heat": 1.6}, {"branch": 2, "at": "q = (1/11, 0, 1/7)", "equivalent_wavevectors": 8, "frequency_cm-1": 16, "speed_km_per_s": 2.4, "lifetime_ps": 48, "percent_of_heat": 1.5}], "heat_capacity_weighted_anharmonic_linewidth_percent_of_frequency": 2.3, "that_linewidth_without_four_phonon_scattering_percent": 1.1, "cubic_forces_at_classical_thermal_displacements_percent_of_harmonic": 26, "four_phonon_percent_of_heat_carrying_phonons_scattering": 14, "tunnelling_percent_of_conductivity": 2}, "structure": {"cell": {"a": 5.988, "c": 11.8}, "sites": [["Zn", "2a", 0, 0, 0], ["Ga", "2b", 0, 0, 0.5], ["Al", "2c", 0, 0.5, 0.25], ["Te", "8g", 0.2336, 0.2634, 0.6335]], "relaxed_in": "r²SCAN+rVV10", "starting_structure": "a calculated one, made by putting other elements into a structure from the Materials Project or the Crystallography Open Database and relaxing it with the learned potential PET-OMat"}, "ground_state": {"method": "r²SCAN+rVV10", "program": "dft", "energy_above_hull_meV_per_atom": 1, "magnetic_order": "none"}, "notes_on_the_results": {"notes": ["The conductivity would be 18% higher without four-phonon scattering, and 1% lower in the relaxation-time approximation.", "Our own correction for the longest sound waves, which phono3py's mesh samples poorly, gives 9% of the conductivity.", "The grains' walls are taken to scatter every phonon. The conductivity in grains includes 0.07 W/(m K) of tunnelling, which was calculated again with the walls' scattering added to the modes' widths. The values by axis within one grain include tunnelling.", "By the fitted force constants, the lowest optical mode at Γ is 63 cm⁻¹, moving the atoms mostly perpendicular to c, with 77% of its kinetic energy on Te and 14% on Zn; and the lowest mode of the waves that double the cell, at q = (1/2, 1/2, 0), is 37 cm⁻¹, with 74% of its kinetic energy on Te and 12% on Zn. Under 40 cm⁻¹ the fit can be off by tens of cm⁻¹, and can hide a weak instability. A mode can be low because its atoms are heavy, so these shares needn't show which atom is held most loosely.", "A separate calculation of its harmonic spectrum, by frozen waves, found no imaginary mode at its own wavevectors."]}, "run_times": {"this_property": ["Drawing of randomly displaced supercells: 2 s on 4 vCPUs (AMD EPYC).", "r²SCAN+rVV10 single point, 162 runs: from 7 s (28 atoms, 2×2×2 k-mesh) to 18 s (35 atoms, 6 k-points) on 16 vCPUs (AMD EPYC), summing to 29 min.", "r²SCAN+rVV10 single point, 48 runs (21 atoms): from 16 s (9 k-points) to 26 s (12 k-points) on 4 vCPUs (AMD EPYC), summing to 16 min.", "r²SCAN DFPT permittivity and Born charges with their ground state (7 atoms, 75 k-points, 7×7×7 k-mesh for the density and further k-points of its own for the field's response): 31 s on 16 vCPUs (AMD EPYC).", "phono3py and FourPhonon, phonon Boltzmann transport with three-phonon scattering and randomly sampled four-phonon processes, after a fit of force constants to given forces (7 atoms, 1,694 three-phonon q-points): 5.5 min on 16 vCPUs (AMD EPYC).", "Together these used 10 vCPU-hours."]}}